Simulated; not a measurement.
{"title": "On chlorinated monoclinic HfO₂(-111), with 9.2 Cl per nm², one Hf atom takes 1 PF₃", "sort": "ligand addition", "process": "A model of a step in thermal atomic layer etching. Materials and reagents are varied systematically, so this pair needn't be a known or workable etch.", "surface": "chlorinated monoclinic HfO₂(-111), with 9.2 Cl per nm². The reacting atom is one of the top Hf atoms, chosen for its bonds to Cl. As prepared it has 4 O and 3 Cl as neighbours, of which no Cl is terminal. But the starting surface here is a rebuilt form that a search found, 0.76 eV below the prepared one in r²SCAN+rVV10, in which the Hf atom has already come out onto the surface, 3.2 Å from its site, and has 5 Cl and 1 O as neighbours. Some O and Cl have also changed sites.", "notation": "Each energy is that of its equation's right side less the left, so it's negative where energy is released. What isn't in square brackets is a gas.", "series": [{"series": "On chlorides, heavier halides and chlorinated surfaces, a metal atom takes 1 PF₃", "what_changes": "the surface", "here": "chlorinated monoclinic HfO₂(-111), with 9.2 Cl per nm²"}, {"series": "On chlorinated monoclinic HfO₂(-111), with 9.2 Cl per nm², one Hf atom takes 1 of a neutral base", "what_changes": "the ligand", "here": "PF₃"}, {"series": "On chlorinated monoclinic HfO₂(-111), with 9.2 Cl per nm², one Hf atom takes one PF₃ after another", "what_changes": "their number", "here": 1}], "method": {"slab": "The slab was cut from the bulk crystal, with 3 trilayers, of which the lowest is held. Some of the top layer's O were each exchanged for two Cl, at places that were sought with the learned potential PET-MAD and ranked in r²SCAN+rVV10. Its back has the same ending, which is held too. For this record DFT relaxed all but the 42 held atoms of the slab's 120 (Hf₃₆O₆₀Cl₂₄), in a periodic cell of 11.87 by 12.09 Å at 114° (1.31 nm²) that is 30 Å high.", "dft": "Plane-wave PAW DFT in our DFT code, with a cutoff of 570 eV (around which the plane waves fade out), the Γ point alone, Gaussian smearing of 0.02 eV and a dipole correction. Each gas is one molecule in a box, at the same cutoff. Structures were converged on r²SCAN+rVV10's own forces, to 0.03 eV/Å unless a doubt says otherwise, by our optimiser, in which a learned potential only chooses the next point. Each energy is then a single point with a search for lower electronic states, magnetic ones included. The values in HSE06-D3(BJ), rev-vdW-DF2, RPBE and ωB97M-V are such single points on r²SCAN+rVV10's structures, and not those methods' own minima or saddles. RPBE has no dispersion term, so can put a state that dispersion binds, as it does a large adsorbed molecule, far too high.", "search": "Each changed surface was searched with the potential PET-MAD-S 1.6, learned from r²SCAN without spin, with D3(BJ) added, in 288 to 528 relaxations from random starts, short hot dynamics, ligands placed anew and hops of anions. Only forms in which every ligand is whole and bonded to the reacting atom, and no other metal atom has moved by over 1.6 Å, were counted. Those counts include a deeper search, from new starts and with more moves of anions, for the starting surface and the surface without its Hf atom and 4 Cl. The prepared surface stays the start unless DFT puts another form over 0.1 eV lower. The vacancy was also searched without the limit on moves, which gained 0.1 eV at most. More starts were then made from these states' forms and their relatives' (with other ligands, or more or fewer, on this slab or a like one), and most were first relaxed and ranked with a second learned potential. Such a start led DFT to the given form of [the starting surface]. This record's counts and times leave out that ranking, and the starts that weren't kept. Molecules' shapes and spins were searched with the learned potential OrbMol-v2. DFT relaxed the lowest one or few of each, and its own lowest is given. A lower form may exist."}, "known_errors": ["This sort of step hasn't been checked against measurements on surfaces.", "A search with twice the effort and another seed led DFT to a form of one of the changed surfaces over 0.1 eV lower in 11 of 46 repeated cases (by up to 1.33 eV). Those repeats were made without any deeper search. On halides, slabs with 1.5 to 2.1 times the atoms changed 12 cases' energies by 0.076 eV on average (2.1% of their mean size), and by at most 0.22. VASP, on the same structures and where it found the same total moments, changed 26 cases' energies by 0.035 eV on average (1.3% of their mean size), and by at most 0.18. A finer k-mesh changed 24 cases' energies by 0.007 eV on average (0.2% of their mean size), and by at most 0.08.", "With two or more ligands on the atom, one search alone can miss a far lower form. ", "Molecules and crystals passed our check of the changes between like cases, against measured or tabulated enthalpies, which include the vibrations that these energies lack. r²SCAN+rVV10's mean errors, with their shares of the enthalpies' mean size, were 0.17 eV (5%) for 19 sublimations of halides, 0.10 eV (9%) for 13 gaseous dimers and adducts, 0.31 eV (33%) for 9 gas reactions that each exchange two to four F for Cl (half of it from InF₃ alone) and 0.33 eV (35%) for 4 reactions that form gaseous acetylacetonates. In the first two groups its values mostly lie above the enthalpies. On r²SCAN+rVV10's structures the four shares were 4, 8, 50 and 52% in HSE06-D3(BJ); 11, 10, 39 and 46% in rev-vdW-DF2; 43, 42, 41 and 53% in RPBE; 4, 5, 35 and 24% in ωB97M-V.", "Energies are electronic ones, extrapolated to no smearing, with no zero-point, thermal or entropy terms and no spin–orbit coupling. They hold for this slab and coverage, and the slab's size wasn't varied for this case.", "These are differences between minima. No barrier was calculated, nor any decomposition of the ligands, and each gas is the one written molecule, though some would condense or form larger ones."], "doubts": ["Its Cl are crowded, as close as about 3 Å, so taking one off also releases strain."], "values": [{"quantity": "energy for the atom to leave as its plain halide", "definition": "[the starting surface] → [the surface without its Hf atom and 4 Cl] + HfCl₄", "eV": {"r²SCAN+rVV10": 2.27, "HSE06-D3(BJ)": 2.53, "rev-vdW-DF2": 1.85, "RPBE": 0.02, "ωB97M-V": 2.51}, "agreement": "The 4 methods with dispersion agree on the sign, and span 0.68 eV, or 30% of r²SCAN+rVV10's value."}, {"quantity": "energy of the whole removal from this site", "definition": "[the starting surface] + PF₃ → [the surface without its Hf atom and 4 Cl] + HfCl₄(PF₃)", "eV": {"r²SCAN+rVV10": 1.94, "HSE06-D3(BJ)": 2.23, "rev-vdW-DF2": 1.67, "ωB97M-V": 2.3}}], "notes": ["In 144 relaxations, from the site as it was prepared, the potential found no minimum for the Hf atom with 1 PF₃ on it, or for a state on the way to it. Most often a ligand was no longer bonded to the reacting atom. So the values that need it aren't given.", "Around the vacancy, 1 of the surface's own O has changed site. That state's energy includes this, on which the methods can differ much."], "states": {"about": "All of these are r²SCAN+rVV10's, unless a key names another method. An atom's number is its place in the cell, and a bonded neighbour is any atom within about 1.3 times the sum of the covalent radii. A slab's gap and edges are those of the whole thin slab at its k-points, surface states and underside included, so they aren't the material's own. Where a molecule has no bound empty level, its LUMO is a state of its box. The dipole is the whole cell's, and is positive where its positive end is on top. Numbers differ from state to state. Positions are those of the reacting atom, its ligands and their bonded neighbours, or of the atoms around a vacancy, with the vacuum along +z.", "each": [{"state": "the starting surface", "formula": "Hf₃₆O₆₀Cl₂₄", "other_starts_relaxed_by_dft_lie_higher_by_eV": [0.72, 0.72, 0.75, 0.76], "bonded_neighbours_Å": {"Hf107": "O104 2.06, Cl109 2.29, Cl110 2.34, Cl120 2.50, Cl114 2.52, Cl116 2.86"}, "bonds_that_tie_it_to_the_surface_Å": {"Hf107": [2.06, 2.5, 2.52, 2.86]}, "bader_charges_e": {"Hf107": 2.5}, "gap_eV": {"r²SCAN+rVV10": 3.55, "HSE06-D3(BJ)": 4.51}, "band_edges_from_the_vacuum_eV": {"r²SCAN+rVV10": {"highest_filled": -7.9, "lowest_empty": -4.36}, "HSE06-D3(BJ)": {"highest_filled": -8.5, "lowest_empty": -4.0}}, "dipole_e_Å": -0.1, "positions_Å": "O104 6.71 9.08 15.71; Hf107 6.29 8.54 17.65; Cl109 7.94 8.76 19.23; Cl110 4.61 7.65 19.00; Cl114 7.03 6.25 16.92; Cl116 3.93 8.69 16.04; Cl120 5.54 10.93 17.63"}, {"state": "PF₃", "formula": "PF₃", "bader_charges_e": {"P1": 2.46}}, {"state": "the surface without its Hf atom and 4 Cl", "formula": "Hf₃₅O₆₀Cl₂₀", "other_starts_relaxed_by_dft_lie_higher_by_eV": [0.0, 0.34, 0.34, 0.5], "bonded_neighbours_Å": {"Cl115": "Hf94 2.48, Hf101 2.60", "O104": "Hf88 1.93, Hf101 1.98", "Hf101": "O104 1.98, O98 1.98, O77 2.00, O93 2.15, O87 2.29, Cl115 2.60", "Hf94": "O99 2.06, O85 2.11, O82 2.12, O93 2.16, O73 2.22, Cl115 2.48, Cl111 2.68", "Cl108": "Hf59 2.53, Hf89 2.55", "Cl109": "Hf95 2.54, Hf100 2.62", "Hf89": "O105 2.04, O80 2.05, O85 2.20, O83 2.25, O71 2.34, Cl114 2.38, Cl108 2.55", "Hf88": "O104 1.93, O84 2.08, O92 2.14, O79 2.20, O72 2.24, O87 2.26, Cl113 2.69"}, "gap_eV": {"r²SCAN+rVV10": 3.48, "HSE06-D3(BJ)": 4.45}, "dipole_e_Å": 0.34, "positions_Å": "Hf88 2.24 9.04 14.48; Hf89 7.80 5.41 14.71; Hf94 8.46 9.37 14.71; Hf101 5.12 10.62 14.81; O104 3.85 9.27 15.52; Cl108 5.81 6.82 13.96; Cl109 3.71 5.14 16.27; Cl115 6.57 9.03 16.29"}, {"state": "HfCl₄(PF₃)", "formula": "HfPCl₄F₃", "bonded_neighbours_Å": {"Hf1": "Cl2 2.31, Cl5 2.33, Cl4 2.33, Cl3 2.33, P6 2.86"}, "bader_charges_e": {"Hf1": 2.39, "Cl2": -0.6, "Cl3": -0.61, "Cl4": -0.61, "Cl5": -0.61, "P6": 2.47}, "homo_lumo_gap_eV": {"r²SCAN+rVV10": 5.05, "HSE06-D3(BJ)": 5.96}, "positions_Å": "Hf1 7.59 8.08 9.93; Cl2 6.15 7.12 11.47; Cl3 8.49 6.21 8.88; Cl4 6.14 9.36 8.63; Cl5 9.04 9.27 11.29; P6 9.36 9.25 8.02; F7 10.87 8.90 8.11; F8 9.46 10.80 7.97; F9 9.12 8.95 6.52"}, {"state": "HfCl₄", "formula": "HfCl₄", "bonded_neighbours_Å": {"Hf1": "Cl5 2.30, Cl4 2.30, Cl2 2.30, Cl3 2.30"}, "bader_charges_e": {"Hf1": 2.39, "Cl5": -0.6}}]}, "run_times": ["r²SCAN+rVV10 relaxation in our DFT code, with the learned potential PET-MAD choosing the steps, 17 runs (115 to 120 atoms): 49 to 124 s each on 16 vCPUs (AMD EPYC, AMD EPYC 9755).", "r²SCAN+rVV10 single point in our DFT code, with a search for lower electronic states, 17 runs (115 to 120 atoms): 109 to 306 s each on 16 vCPUs (AMD EPYC, AMD EPYC 9755).", "search for low forms with the learned potential PET-MAD and D3(BJ), 3 runs (115 to 120 atoms): 1,018 to 2,936 s each on 16 vCPUs (AMD EPYC, Intel Xeon).", "search for low forms with the learned potential PET-MAD and D3(BJ), 3 runs (115 to 120 atoms): 1,703 to 2,134 s each on 32 vCPUs (AMD EPYC, Intel Xeon).", "rev-vdW-DF2 single point in our DFT code, with a search for lower electronic states, 3 runs (115 to 120 atoms): 59 to 175 s each on 16 vCPUs (AMD EPYC, AMD EPYC 9755).", "RPBE single point in our DFT code, with a search for lower electronic states, 3 runs (115 to 120 atoms): 42 to 152 s each on 16 vCPUs (AMD EPYC, AMD EPYC 9755).", "HSE06-D3(BJ) single point in our DFT code, with a search for lower electronic states (120 atoms): 22 s on one H100.", "ωB97M-V single point in our DFT code, with a search for lower electronic states (120 atoms): 77 s on one H100.", "search for a molecule's low forms with the learned potential OrbMol-v2, 3 runs (5 to 9 atoms): 9 to 21 s each on 8 vCPUs (AMD EPYC, Intel Xeon).", "r²SCAN+rVV10 relaxation of a molecule in our DFT code, with the learned potential OrbMol-v2 choosing the steps, 3 runs (4 to 9 atoms): 17 to 59 s each on 16 vCPUs (AMD EPYC, Intel Xeon).", "r²SCAN+rVV10 single point of a molecule in our DFT code, with a search for lower electronic states, 2 runs (4 to 5 atoms): 38 to 41 s each on 8 vCPUs (AMD EPYC).", "rev-vdW-DF2 single point of a molecule in our DFT code, with a search for lower electronic states, 2 runs (4 to 5 atoms): 18 to 23 s each on 8 vCPUs (AMD EPYC).", "RPBE single point of a molecule in our DFT code, with a search for lower electronic states, 2 runs (4 to 5 atoms): 12 s each on 8 vCPUs (AMD EPYC).", "HSE06-D3(BJ) single point of a molecule in our DFT code, with a search for lower electronic states (4 atoms): 23 s on 8 vCPUs (AMD EPYC).", "ωB97M-V single point of a molecule in our DFT code, with a search for lower electronic states (4 atoms): 57 s on 8 vCPUs (AMD EPYC).", "HSE06-D3(BJ) single point in our DFT code, with a search for lower electronic states (115 atoms): 23 s on one H200.", "ωB97M-V single point in our DFT code, with a search for lower electronic states (115 atoms): 60 s on one H200.", "r²SCAN+rVV10 single point of a molecule in our DFT code, with a search for lower electronic states (9 atoms): 64 s on 16 vCPUs (Intel Xeon).", "rev-vdW-DF2 single point of a molecule in our DFT code, with a search for lower electronic states (9 atoms): 57 s on 16 vCPUs (Intel Xeon).", "RPBE single point of a molecule in our DFT code, with a search for lower electronic states (9 atoms): 19 s on 16 vCPUs (AMD EPYC).", "HSE06-D3(BJ) single point of a molecule in our DFT code, with a search for lower electronic states (9 atoms): 52 s on 16 vCPUs (AMD EPYC).", "ωB97M-V single point of a molecule in our DFT code, with a search for lower electronic states (9 atoms): 366 s on 16 vCPUs (Intel Xeon).", "HSE06-D3(BJ) single point of a molecule in our DFT code, with a search for lower electronic states (5 atoms): 12 s on one H100.", "ωB97M-V single point of a molecule in our DFT code, with a search for lower electronic states (5 atoms): 16 s on one H200.", "HSE06-D3(BJ) single point in our DFT code, with a search for lower electronic states (115 atoms): 547 s on 16 vCPUs (AMD EPYC).", "ωB97M-V single point in our DFT code, with a search for lower electronic states (115 atoms): 2,744 s on 16 vCPUs (AMD EPYC)."]}